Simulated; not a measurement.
{"formula": "HoB2", "space_group": "P6/mmm", "property": "relaxed structure and ground state", "method": {"name": "r²SCANh", "program": "our DFT code", "in_general": "The crystal is relaxed with density functional theory in our DFT code, a plane-wave PAW code, using r²SCANh, a hybrid of r²SCAN with a tenth of exact exchange, with spin. DFT starts from a learned potential's guess (PET-MAD or PET-OMat) where that lies near the starting structure, and from the starting structure too where the guess goes far. A few collinear magnetic orders are tried wherever a moment survives, and the relaxation keeps the starting symmetry unless such an order lowers it. All this is at 0 K, for perfectly ordered crystals, without zero-point energy, spin–orbit coupling, a Hubbard U or long-range dispersion forces. Here r²SCAN relaxes each crystal first and searches its magnetic orders. r²SCANh then relaxes it again on a coarser k-mesh, and its energy is corrected to the usual mesh by the change that r²SCAN shows between the two. That leaves an error of about 2 meV per atom in an insulator, and up to 20 in a metal. Where both functionals give a crystal no moments and a gap of over 0.15 eV, and r²SCAN shows that the coarser mesh displaces its structure, that is corrected in the same way.", "caveats": ["Holding 4f in the core can leave false steps in formation energy against La and Lu, which keep it in the valence. We haven't measured them in r²SCANh. A frozen 4f shell overstates the lanthanides' contraction. In our r²SCAN tests against measured cells, insulators' volumes were typically 2% too large with Pr or Nd and 1 to 2% too small with Dy to Tm, against 0.5% too large with Y, La or Lu.", "Our PAW files hold the 4f electrons of Ho in the core, as those of a trivalent ion, so its 4f moments and levels are left out unless a method treats that shell by name."]}, "notes": ["Ho is calculated as trivalent, with its 4f electrons held in the core, so their moment and levels are left out. Its PAW file is pslibrary's, regenerated by Quantum ESPRESSO 7.5's atomic code with an added f projector that was set by agreement with VASP.", "Holding 4f in the core can leave false steps in formation energy against La and Lu, which keep it in the valence. We haven't measured them in r²SCANh. A frozen 4f shell overstates the lanthanides' contraction. In our r²SCAN tests against measured cells, insulators' volumes were typically 2% too large with Pr or Nd and 1 to 2% too small with Dy to Tm, against 0.5% too large with Y, La or Lu.", "r²SCANh began from r²SCAN's result, and ran on a coarser k-mesh. Its energy is corrected to the usual mesh by the change that r²SCAN shows between the two, which in a metal leaves it uncertain by 5 to 20 meV per atom."], "values": {"volume_Å3_per_atom": 11.84, "density_g_per_cm3": 8.72, "formation_energy_eV_per_atom": -0.682, "band_gap_eV": 0.0, "magnetic_order_without_4f_moments": "none"}, "structure": {"cell": {"a": 3.276, "c": 3.82}, "sites": [["Ho", "1a", 0, 0, 0], ["B", "2d", "1/3", "2/3", 0.5]], "relaxed_in": "r²SCANh", "starting_structure": "a measured one from the Crystallography Open Database", "before_relaxation": {"space_group": "P6/mmm", "cell": {"a": 3.281, "c": 3.813}, "sites": [["Ho", "1a", 0, 0, 0], ["B", "2d", "1/3", "2/3", 0.5]]}}, "measured": ["Measured at an unlisted temperature: a = 3.281 Å and c = 3.813 Å (Institute of Physics, Conference Series 37, 255, 1978; COD 1510717). The relaxed volume is 0.1% smaller."], "notes_on_the_results": {"notes": ["Relaxed HoB₂: space group P6/mmm, 3 atoms in the primitive cell, 11.84 Å³ per atom, 8.72 g/cm³", "Neighbours: Ho has 12 B at 2.69 Å and 6 Ho at 3.28 Å. B has 3 B at 1.89 Å and 6 Ho at 2.69 Å.", "Formation energy: −0.682 eV per atom, from hcp Ho (space group P6_3/mmc, with weak ferromagnetic 5d moments in r²SCANh) and α-rhombohedral B (space group R-3m).", "Magnetism: no moments. Ho's 4f moment is left out, since its 4f electrons are held in the core. No lower state with moments came from a search in r²SCAN.", "r²SCAN had relaxed the crystal to 11.88 Å³ per atom.", "Band gap (r²SCANh): none, so it is a metal."]}, "run_times": {"this_calculation": ["Our DFT code, r²SCAN single point, 6 runs (3 atoms): from 3 s (294 k-points, spin-polarised) to 5 s (6,800 k-points) on 4 vCPUs (AMD EPYC), summing to 20 s.", "Our DFT code, r²SCAN relaxation, 2 runs (3 atoms): 4 s (1,440 k-points, 6 steps) and 9 s (6,800 k-points, 7 steps) on 4 vCPUs (AMD EPYC).", "Our DFT code, r²SCANh relaxation (3 atoms, 800 k-points, 5 steps): 80 s on 16 vCPUs (AMD EPYC).", "Together these used 24 vCPU-minutes."]}}